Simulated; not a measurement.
{"material": "GaN with Sc on 8.33% of the cation sites, as a (0001) film at +1% biaxial strain", "series": ["GaN with 4 Sc on cation sites, in a cell of 48 formula units, as a film: the strain changes", "GaN with 4 X on cation sites, in a cell of 48 formula units, as a film at +1% strain: the element X changes", "GaN with n Sc on cation sites, in a cell of 48 formula units, as a film at +1% strain: the number n changes"], "method": "Plane-wave PAW DFT in our DFT code, with static nuclei, in a neutral periodic cell of 48 formula units, Ga44Sc4N48. Structures were searched with the learned potential PET-MAD, which also proposed the steps, and relaxed on r²SCAN+rVV10's forces at the k-point (¼, ¼, ¼). Values in r²SCAN, PBEsol and LDA are each relaxed again in that functional, on its own lattice, and HSE06's are single points on the r²SCAN+rVV10 structures. Energies, gaps and charges are taken on four k-points that include Γ, after a search for lower electronic states, which also tries spin in the main method, and in the others if the gap is narrow. A gap is between the last filled and the first empty level there, a defect's included. The smooth cutoff is centred at 570 eV, or 510 eV in HSE06. The film is a bulk cell with no surfaces, whose plane is held at this strain from the same composition's stress-free wurtzite phase (positive is tensile). Its height is free. The cations are in one fixed quasi-random arrangement. Coordinations are Hoppe's effective ones, with their weighted bond lengths. The dopants' and vacancies' sites aren't searched again in the reversed state, so it can differ in energy. Uniform reversal is a climbing elastic band on which the columns of atoms along c are held in step. The atoms are otherwise free. A barrier is its top over the starting state. That top wasn't tested for a second unstable direction, so a lower way may lie beside it. The polarisation is half the charge that a reversal moves along c, by Berry phases. Those phases, and the images' and the reversed state's energies, are at (¼, ¼, ¼). The steepest slope is the field along c at which the band's own path would run downhill throughout. Nothing is relaxed in a field, so it only estimates the intrinsic coercive field. Real films switch by nuclei and moving walls, at lower fields. The free path holds no atoms, and its barrier depends on the cell's size. It was searched with PET-MAD, on which its way between the saddles rests. The other methods have only the saddle that is highest in the main one.", "known_errors": ["The checks against measurements give mean differences, for r²SCAN+rVV10 unless another method is named. Our marks were set beforehand. A value's is in brackets, and changes between compositions or stresses have to be within 50% of their size, with 80% going the right way.", "The polarisation, against the remanent one of AlScN, AlBN, AlYN, AlGdN, GaScN and ZnMgO films: 7% off on 15 values (mark 10%); the changes are 37% off; 6 of 6 go the right way. This met our marks.", "The steepest slope of a uniform reversal's energy against its polarisation, in stress-free cells, against alloy films' coercive fields: 4.0 times as large on 9 values (mark 50%). This missed our marks. In clamped AlScN it's 6 times. Films switch by nuclei and moving walls.", "That slope's relative changes, against those of coercive fields: the changes are 39% off; 12 of 14 go the right way. This met our marks.", "Barriers have no measured values. Other dopants weren't checked, nor the effects of vacancies.", "VASP's r²SCAN+rVV10 differs by 1% on 6 barriers (of 228 meV per formula unit on average).", "In undoped crystals, on 24 barriers (of 409 meV per formula unit on average), the differences from the RPA are 3% for r²SCAN+rVV10, 4% for r²SCAN, 8% for PBEsol, 4% for LDA and 2% for HSE06.", "The free path is searched twice, the second time harder, and the lower sound one is kept. ", "Our DFT code warns that the Berry phases' mesh is coarse, but 2×2×4 k-points changed 7 polarisations by 0.2% at most.", "Another quasi-random arrangement of the dopants changed 12 uniform barriers by 4% on average, and 19 meV per formula unit at most."], "starting_state": {"r²SCAN+rVV10": {"a_A": 3.237, "c_A": 5.156, "c_over_a": 1.593, "mean_u": 0.3813, "least_and_most_buckling_of_a_column_A": [0.54, 0.63], "volume_per_cation_site_A3": 23.4, "by_element": {"Ga": {"coordination": 4.0, "bond_A": 1.957, "bader_charge_e": 1.66}, "Sc": {"coordination": 4.0, "bond_A": 2.073, "bader_charge_e": 1.91}, "N": {"coordination": 4.0, "bond_A": 1.964, "bader_charge_e": -1.68}}, "mean_stress_in_the_plane_GPa": 3.9}, "gap_eV": {"r²SCAN+rVV10": 2.41, "HSE06": 3.28}}, "uniform_reversal": {"by the layered hexagonal structure": {"motion": "Each buckled layer flattens, and buckles the other way.", "barrier_meV_per_formula_unit": {"r²SCAN+rVV10": 462.5, "r²SCAN": 460.5, "PBEsol": 438.9, "LDA": 458.6, "HSE06": 466.8}, "polarisation_uC_per_cm2": {"r²SCAN+rVV10": 126.3, "r²SCAN": 125.8, "PBEsol": 126.1, "LDA": 128.6}, "steepest_slope_as_a_field_there_and_back_MV_per_cm": {"r²SCAN+rVV10": [36.9, 37.0], "r²SCAN": [37.2, 37.3], "PBEsol": [35.0, 35.1], "LDA": [36.8, 36.9]}, "reversed_state's_energy_meV_per_formula_unit": {"r²SCAN+rVV10": 0.0, "r²SCAN": 0.0, "PBEsol": 0.0, "LDA": -0.1}, "r²SCAN+rVV10": {"anions'_mean_travel_against_the_cations_A": 1.224, "effective_charge_of_an_anion_over_that_travel_e": -3.01, "images": {"charge_switched_uC_per_cm2": [0.0, 4.2, 13.9, 33.2, 58.7, 90.7, 126.3, 161.9, 193.7, 218.5, 237.0, 247.7, 252.6], "energy_meV_per_formula_unit": [0.0, 7.8, 37.9, 122.4, 259.1, 401.9, 463.0, 402.2, 260.2, 127.1, 44.2, 9.5, 0.0], "largest_force_left_eV_per_A": 0.05}}, "top": {"r²SCAN+rVV10": {"a_A": 3.237, "c_A": 4.912, "c_over_a": 1.517, "mean_u": 0.5, "least_and_most_buckling_of_a_column_A": [0.0, 0.0], "volume_per_cation_site_A3": 22.3, "by_element": {"Ga": {"coordination": 3.1, "bond_A": 1.865, "bader_charge_e": 1.7}, "Sc": {"coordination": 4.2, "bond_A": 2.056, "bader_charge_e": 1.9}, "N": {"coordination": 3.1, "bond_A": 1.875, "bader_charge_e": -1.72}}, "mean_stress_in_the_plane_GPa": -14.0}, "gap_eV": {"r²SCAN+rVV10": 2.28, "HSE06": 3.1}}}}, "lowest_free_path_found": {"search": "PET-MAD relaxed 10 paths, towards 1 reversed state. The one that was kept, by its r²SCAN+rVV10 top, began as the route by the layered hexagonal structure, taken by single columns. It has 21 high summits in PET-MAD, of which r²SCAN+rVV10 refined 1.", "barrier_meV_per_formula_unit": {"r²SCAN+rVV10": 107.4, "r²SCAN": 101.7, "PBEsol": 100.6, "LDA": 107.4, "HSE06": 99.7}, "r²SCAN+rVV10": {"barrier_eV_per_cell": 5.16, "barrier_over_the_lowest_uniform_one": 0.23, "columns_at_the_top": {"under a fifth of the way": 7, "on their way": 1, "over four fifths of the way": 16}}, "top": {"r²SCAN+rVV10": {"a_A": 3.237, "c_A": 5.242, "c_over_a": 1.619, "mean_u": 0.5444, "least_and_most_buckling_of_a_column_A": [-0.67, 0.68], "volume_per_cation_site_A3": 23.79, "by_element": {"Ga": {"coordination": 3.9, "bond_A": 1.949, "bader_charge_e": 1.66}, "Sc": {"coordination": 4.0, "bond_A": 2.075, "bader_charge_e": 1.91}, "N": {"coordination": 3.9, "bond_A": 1.956, "bader_charge_e": -1.68}}, "mean_stress_in_the_plane_GPa": 2.1}, "gap_eV": {"r²SCAN+rVV10": 2.24, "HSE06": 3.1}}}, "changes": {"from": "GaN with Sc on 8.33% of the cation sites, as a (0001) film at 0% biaxial strain", "the barrier to uniform reversal by the layered hexagonal structure, in meV per formula unit": {"r²SCAN+rVV10": -51.9, "r²SCAN": -47.3, "PBEsol": -49.7, "LDA": -53.6, "HSE06": -48.2, "methods_agree_on_the_sign": "yes"}, "the barrier on the lowest free path found, in meV per formula unit": {"r²SCAN+rVV10": -2.4, "r²SCAN": -1.8, "PBEsol": -2.1, "LDA": -2.8, "HSE06": -1.2, "methods_agree_on_the_sign": "too close to tell"}, "the polarisation that reverses by the layered hexagonal structure, in μC/cm²": {"r²SCAN+rVV10": -4.1, "r²SCAN": -4.0, "PBEsol": -4.0, "LDA": -4.2, "methods_agree_on_the_sign": "yes"}}, "r²SCAN+rVV10_structure_at_the_top_by_the_layered_hexagonal_structure": {"cell_A": [[9.712, 0.0, 0.0], [0.0, 11.215, 0.0], [0.0, 0.0, 9.825]], "fractional_positions": {"Ga": "0.0022 0.0005 0.9706; 0.1681 0.2511 0.9703; 0.0019 0.1672 0.2157; 0.1657 0.4176 0.2251; 0.9941 0.0008 0.4699; 0.1608 0.2503 0.4704; 0.9997 0.1679 0.7254; 0.1640 0.4169 0.7145; 0.0016 0.4994 0.9709; 0.1679 0.7502 0.9684; 0.0030 0.6662 0.2147; 0.1654 0.9157 0.2240; 0.9928 0.4997 0.4696; 0.1596 0.7501 0.4716; 0.9989 0.6658 0.7257; 0.1634 0.9164 0.7164; 0.3327 0.9996 0.9701; 0.4985 0.2478 0.9620; 0.3316 0.1681 0.2248; 0.4983 0.4109 0.2227; 0.5050 0.2489 0.4798; 0.3303 0.1629 0.7166; 0.3327 0.5008 0.9665; 0.4983 0.7510 0.9759; 0.3306 0.6678 0.2251; 0.4982 0.9212 0.2235; 0.5049 0.7514 0.4644; 0.3320 0.6714 0.7142; 0.5014 0.9157 0.7167; 0.6658 0.9992 0.9711; 0.8334 0.2492 0.9714; 0.6659 0.1668 0.2156; 0.8345 0.4120 0.2140; 0.6725 0.0001 0.4694; 0.8330 0.2492 0.4695; 0.6701 0.1614 0.7252; 0.8365 0.4165 0.7270; 0.6666 0.4998 0.9701; 0.8346 0.7508 0.9770; 0.8362 0.9209 0.2144; 0.6716 0.4991 0.4718; 0.8348 0.7506 0.4629; 0.6704 0.6716 0.7227; 0.8357 0.9164 0.7260", "Sc": "0.3323 0.0001 0.4705; 0.5031 0.4163 0.7211; 0.3315 0.5019 0.4715; 0.6667 0.6651 0.2178", "N": "0.0025 0.0027 0.2134; 0.1664 0.2513 0.2172; 0.9979 0.1650 0.4743; 0.1528 0.4138 0.4647; 0.9999 0.0016 0.7271; 0.1670 0.2509 0.7235; 0.0008 0.1679 0.9668; 0.1692 0.4174 0.9752; 0.9984 0.5002 0.2135; 0.1663 0.7497 0.2160; 0.9975 0.6637 0.4734; 0.1527 0.9133 0.4679; 0.0007 0.4996 0.7271; 0.1644 0.7513 0.7241; 0.0002 0.6667 0.9670; 0.1684 0.9166 0.9725; 0.3308 0.0020 0.2340; 0.4981 0.2473 0.2164; 0.3325 0.1790 0.4723; 0.5112 0.4134 0.4869; 0.3316 0.9963 0.7067; 0.5009 0.2368 0.7253; 0.3321 0.1645 0.9691; 0.4978 0.4164 0.9565; 0.3356 0.4998 0.2340; 0.4903 0.7568 0.2174; 0.3327 0.6808 0.4697; 0.5127 0.9146 0.4730; 0.3241 0.5058 0.7046; 0.5019 0.7491 0.7228; 0.3336 0.6654 0.9699; 0.4979 0.9175 0.9672; 0.6667 0.0000 0.2136; 0.8349 0.2465 0.2208; 0.6683 0.1645 0.4675; 0.8325 0.4142 0.4692; 0.6690 0.9967 0.7270; 0.8322 0.2502 0.7203; 0.6668 0.1667 0.9733; 0.8339 0.4156 0.9717; 0.6649 0.4868 0.2135; 0.8441 0.7560 0.2207; 0.6687 0.6644 0.4569; 0.8335 0.9156 0.4684; 0.6790 0.5083 0.7282; 0.8353 0.7520 0.7192; 0.6667 0.6678 0.9835; 0.8343 0.9172 0.9720"}}, "run_times": ["one route's r²SCAN+rVV10 relaxations and elastic bands in our DFT code, with starts and steps from PET-MAD (96 atoms): 1,492 s on 8 vCPUs (Intel Xeon).", "a search for paths with PET-MAD, and its r²SCAN+rVV10 saddles in our DFT code, 2 runs (96 atoms): 2,256 to 3,298 s each on 16 vCPUs (AMD EPYC, Intel Xeon).", "r²SCAN+rVV10 single points in our DFT code, with a search for lower electronic states and Bader charges (96 atoms): 572 s on 8 vCPUs (AMD EPYC).", "the phases, bands and saddle relaxed again in r²SCAN, in our DFT code, with steps from PET-MAD (96 atoms): 660 s on 8 vCPUs (AMD EPYC).", "r²SCAN single points in our DFT code, with a search for lower electronic states (96 atoms): 460 s on 8 vCPUs (Intel Xeon).", "the phases, bands and saddle relaxed again in PBEsol, in our DFT code, with steps from PET-MAD (96 atoms): 352 s on 8 vCPUs (AMD EPYC).", "PBEsol single points in our DFT code, with a search for lower electronic states (96 atoms): 81 s on 8 vCPUs (AMD EPYC).", "the phases, bands and saddle relaxed again in LDA, in our DFT code, with steps from PET-MAD (96 atoms): 434 s on 8 vCPUs (AMD EPYC).", "LDA single points in our DFT code, with a search for lower electronic states (96 atoms): 92 s on 8 vCPUs (Intel Xeon).", "HSE06 single points in our DFT code, with a search for lower electronic states (96 atoms): 1,290 s on 16 vCPUs (AMD EPYC).", "r²SCAN+rVV10 single points in our DFT code, with a search for lower electronic states and Berry phases (96 atoms): 388 s on 16 vCPUs (Intel Xeon).", "r²SCAN single points in our DFT code, with a search for lower electronic states and Berry phases (96 atoms): 871 s on 8 vCPUs (Intel Xeon).", "PBEsol single points in our DFT code, with a search for lower electronic states and Berry phases (96 atoms): 899 s on 8 vCPUs (Intel Xeon).", "LDA single points in our DFT code, with a search for lower electronic states and Berry phases (96 atoms): 205 s on 8 vCPUs (Intel Xeon)."]}